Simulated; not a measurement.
{"formula": "RaCuSi2O6", "space_group": "I4/mmm", "property": "magnetic ordering temperature, exchange couplings and magnons", "method": {"name": "r²SCAN+U (U = 3 eV on Cu) fit to collinear orders' energies, with a classical Monte Carlo", "program": "The DFT code and UppASD 6.0.2", "known_error": "Our tests had too few crystals with such spins to give its error."}, "notes": ["These values belong to the calculated collinear order, which may well not be the real one, and another order would have others.", "The couplings are from the energies of collinear orders, with the relaxed crystal held. 10 runs were made, in cells of up to 40 atoms. The k-meshes have 16 to 32 points.", "The Curie–Weiss temperature is much rougher than an ordering temperature, and can have the wrong sign where couplings compete.", "With the same couplings, quantum spins S would have mean-field and Curie–Weiss temperatures (S + 1)/S times as large as these classical ones.", "With a U the couplings and magnons may still be too strong. Classical spins order too low, which can hide that in the temperature.", "The values leave out spin–orbit coupling.", "The remaining notes are on the crystal's structure and ground state.", "Nearly all the compounds of Ra from which the hull is built are copies of like elements' compounds, so a missing competing phase is likelier than usual.", "In our tests on ten oxides and oxychlorides of divalent Cu, the gap in r²SCAN with a U missed measured ones by 0.4 eV on average, and was from 1.0 too narrow to 0.4 too wide.", "r²SCAN+U can choose the wrong magnetic order, or give one to a crystal that really has none."], "caution": "Some of these results are doubtful; see the notes after them.", "structure": {"cell": {"a": 7.154, "c": 11.233}, "sites": [["Ra", "4d", 0, 0.5, 0.25], ["Cu", "4e", 0, 0, 0.3795], ["Si", "8h", 0.2257, 0.2257, 0], ["O", "8i", 0.263, 0, 0], ["O", "16m", 0.1915, 0.1915, 0.3778]], "relaxed_in": "r²SCAN+U (U = 3 eV on Cu)", "starting_structure": "a guess, made by putting other elements into another crystal's structure, with its cell estimated from like compounds, by learned potentials and a fit to DFT's volumes"}, "values": {"neel_temperature_K": null}, "ground_state": {"method": "r²SCAN+U", "program": "dft", "energy_above_hull_meV_per_atom": 0, "magnetic_order": "antiferromagnetic"}, "notes_on_the_results": {"notes": ["The fit is too poor for any of the figures below to be given as a value. Such a misfit comes from couplings of more than two spins, from orbitals that are filled differently in different orders, or from longer couplings than could be fitted.", "They are fitted to E = −Σ J e·e over pairs of unit vectors, so a positive J favours parallel spins. There are 3 couplings, out to 7.2 Å, which take in those of longer bonds. Of the couplings, 2 are too small to tell from none, and taken as none. The fit misses the energies by 0.87 meV per spin, where those energies span 5.4 meV per spin. The spins are Cu 1.0 μB, by the orders' net moments.", "The chief couplings in meV, each with the first atom's number of such neighbours and how their spins lie: Cu–Cu −4.34 (1 at 2.71 Å, opposed).", "All of one atom's couplings add up to: Cu +4.34 meV. In such a sum each counts as positive where it favours this order. In the model, parallel spins lie 4.3 meV per spin above this order, with the structure held.", "In the model this order is stable against every small turn, so no spiral, canting or other order lies lower.", "In a classical Monte Carlo (UppASD) it is disordered even at a twenty-fifth of the 17 K of mean field, so no ordering temperature or magnons are given. Its couplings of over a twentieth of the strongest join the spins only into small groups. The Curie–Weiss temperature is −17 K for these classical spins."]}, "run_times": {"this_property": ["r²SCAN+U single point, 5 runs (spin-polarised): from 87 s (20 atoms, 32 k-points) to 3.7 min (40 atoms, 16 k-points) on 4 vCPUs (Intel Xeon), summing to 11 min.", "r²SCAN+U single point, 5 runs (40 atoms, spin-polarised): from 14 s (16 k-points) to 76 s (25 k-points) on 16 vCPUs, summing to 3.9 min.", "UppASD, classical Heisenberg Monte Carlo temperature scan with the model's ground state and spin waves (2 spins and 1 coupling per cell, supercells of some thousands of spins): 6 s on 16 vCPUs (AMD EPYC).", "Together these used 1.8 vCPU-hours."]}}